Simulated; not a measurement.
{"formula": "ZrCo4Al", "space_group": "F-43m", "property": "magnetic ground state among collinear orders", "method": {"name": "r²SCAN", "program": "dft", "known_error": "On metals of V to Ni other than oxides and halides in our tests, it told rightly whether a magnet has a net moment or is an antiferromagnet in 82 of 96, made strong magnets' net moments 14% too large on average, and gave moments to 13 of 22 that have no magnetic order. Its competing phases and elements may have used any of our builds. Put on one zero, their energies agreed within 0.13 meV per atom in nine of ten, but about one magnetic run in fifty ended in another state."}, "notes": ["The moments are spins alone, and a site's is that within a sphere whose radius is about 0.4 of its atom's shortest bond.", "Moments that are too large can reverse the polarisation's sign, as they do in iron.", "r²SCAN puts the magnetic metals Cr, Fe and Co too low in energy beside many of their compounds, so one that has been made can seem unstable, most of all where that element is among its competing phases.", "In our tests r²SCAN made most magnetic metals' net moments too large, a few by over half. A weak moment can be several times too large, and even a large one may not be real."], "caution": "Some of these results are doubtful; see the notes after them.", "structure": {"cell": {"a": 6.787}, "sites": [["Zr", "4a", 0, 0, 0], ["Co", "16e", 0.6252, 0.6252, 0.6252], ["Al", "4c", 0.25, 0.25, 0.25]], "relaxed_in": "r²SCAN", "starting_structure": "a calculated one from the Materials Project"}, "values": {"magnetic_order": "ferromagnetic", "kind_of_order_is_decided_in_this_method": true, "net_moment_μB_per_formula_unit": 5.37, "magnetisation_T": 0.8, "site_moments_μB": {"Zr": -0.34, "Co": 1.59}, "spin_polarisation_at_fermi_level_percent": -51, "list_of_orders": [{"order": "parallel spins", "energy_meV_per_magnetic_atom": 0}, {"order": "spins opposed in 1/4 of the Co–Co pairs at 2.40 Å and half at 4.16 Å", "energy_meV_per_magnetic_atom": 50}, {"order": "spins opposed in 1/3 of the Co–Co pairs at 2.40 Å and 2/3 at 4.16 Å", "energy_meV_per_magnetic_atom": 68}, {"order": "spins opposed in 2/3 of the Co–Co pairs at 2.40 Å and 2/3 at 4.16 Å (1.0 μB on Co)", "energy_meV_per_magnetic_atom": 152}]}, "ground_state": {"method": "r²SCAN", "program": "dft", "energy_above_hull_meV_per_atom": 79}, "notes_on_the_results": {"notes": ["By their coarse meshes of k-points, the list's energies can be several meV off.", "The polarisation is averaged over about 0.1 eV, and is negative since it favours the minority spin.", "The opposed moments on Zr are too small to count in the order's name, and over 0.5 μB they would make it ferrimagnetic.", "This is the lowest state found from nine collinear starts. The list's distances and energies, per Co, are from rougher runs with fewer k-points, on the structure relaxed from parallel spins. With the two compared states relaxed and with the full k-points, the best other state lies 43 meV per Co higher. The list leaves out further states, from +64 up.", "The best other state, which lay at +64 meV per Co in the rougher runs, has relaxed into a structure that differs from the ground state's by a strain of up to 2.7% and shifts of up to 0.05 Å. A start with parallel spins that is relaxed from there reaches no clearly lower form."]}}